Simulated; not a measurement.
{"fragment": "CO", "formula": "CO", "covered_by": "CO*, 12 in the cell, or 9.6 a nm²", "face": "tetragonal WSi₂(112)", "about": "Part of a network of reactions for the thermal atomic layer deposition of WSi2 on itself. The slab was cut from the crystal at rev-vdW-DF2's lattice (a = 3.226, c = 7.858 Å), and is 8.4 Å thick, with its lowest 57% of atoms held and Si outermost. In rev-vdW-DF2 it had the lowest surface energy of 19 endings of 9 low-index faces that aren't polar, each in its smallest cell, at chemical potentials midway between those of the film's equilibria with its two neighbouring solids. In rev-vdW-DF2's tests of this slab with Cl, CO and an adatom, a finer k-mesh than the energies' moved an energy of adsorption by up to 0.005 eV (0.3%), a wider cell (where the site was the same) by 0.04 eV (2.4%), and more held layers by 0.09 eV (5.5%), where the percentages are of those energies' mean size. Its outer atoms shift off their symmetric places, in patterns that lie within 0.02 eV a cell of one another. The film is taken to be this form of the crystal, though it may grow in another, or be amorphous.", "method": "Plane-wave PAW DFT in our DFT code. rev-vdW-DF2 made the structures and vibrations, from starts that learned potentials proposed, and r²SCAN+rVV10, optB88-vdW and RPBE are single points on those structures. optB88-vdW is close kin to rev-vdW-DF2, so their agreement shows little. RPBE has no dispersion, so it binds large fragments too weakly, to the slab and to each other. A star marks what is adsorbed. Energies are electronic, with no zero-point energy unless they say so. PET-MAD ran with D3 dispersion. The slab is W24Si60, with its lowest 48 atoms held, in a cell of 1.24 nm² by 25 Å, with a dipole correction. Its k-mesh is 2×2 shifted for structures and 3×3 for energies, which are extrapolated from a Gaussian smearing of 0.2 eV. Each energy had a search for lower electronic states. rev-vdW-DF2's also tested for a magnet, and the other methods have spin only where it found one. In a bond or a structure the slab's atoms are marked (s) and the layer's (l), and z is from the slab's highest atom under the layer alone. Atoms count as bonded within 1.22 times the sum of their covalent radii plus 0.1 Å, and hollows of different stacking aren't told apart. Wavenumbers are with the slab held still, so by the reduced mass the stretch of a bond to one of its atoms is too low, by up to about half where that atom is much the lighter. The layer is held still too, so the stretch of a heavy atom's bond to one of its light atoms can be several times too low. The layer's copies are spectators, and whatever the equation names is added to them. Every structure has that same count, which stay whole on the slab but are arranged anew, and its energy is taken against the layer alone, as its own search arranged it, which needn't be the lowest way. What is added can squeeze the spectators into the rest of a small cell, which can cost more than on a wide face at this coverage. Only a metal atom that is added, bare or in a complex, may bond to spectators, and not if one of its ligands is their like. Any other bond to one counts as another species, and so as another step. Whether such a layer would form, or last at a process's temperature, isn't tested here.", "the_layer_alone_in_rev-vdW-DF2": {"copies_by_their_bonds": {"C to 2 Si": 5, "C to 1 W": 3, "C to 1 Si and 1 W": 3, "C to 1 Si": 1}, "it_rebuilds_the_face": "It moves atoms of the slab by up to about 1.7 Å."}, "known_errors": ["Against 9 binding energies of H, O and small molecules on Ru, Rh and Ir, derived from measurements, the mean absolute error was 0.33 eV (29% of the mean size) in rev-vdW-DF2, 0.49 (43%) in r²SCAN+rVV10, 0.33 (29%) in optB88-vdW and 0.29 (25%) in RPBE. In rev-vdW-DF2, all of them were too strong. RPBE's error is mostly that of NH₃ and two alkanes, which it binds too weakly or not at all. In rev-vdW-DF2, 7 differences between them of over 0.2 eV (0.61 on average) were 25% off, and 100% had the right sign. So rev-vdW-DF2 missed our pass mark (0.2 eV and 25%, with differences under 50% off and 85% right in sign). Trends between faces are barely tested. No measured case had a halogen, a precursor or a large ligand, or was on Mo or a compound.", "That check is of clean faces. Among spectators only two values were checked, water's binding among O on Ru and CO's barrier to burning among O on Rh (with 0.44 of a layer, against the measured 0.5), and the mean absolute error was 0.18 eV (20% of the mean size) in rev-vdW-DF2, 0.33 (37%) in r²SCAN+rVV10, 0.18 (21%) in optB88-vdW and 0.27 (30%) in RPBE. These are too few for a pass.", "A lower arrangement may exist. A fragment that is no step's reactant has seldom had such a start.", "Of 161 random states and tops on covered faces, a search twice as long from another seed found one lower by over 0.1 eV for 29 (18%), by 1.12 eV at most, and only a higher one for 25. It found one for 1 of the 2 that had none.", "In 14 random cases with no spin in the narrower cells, VASP's r²SCAN+rVV10 gave the saddles' heights over their two ends within 0.008 eV of this program's on average (1.0% of their mean size), and 0.04 eV at worst."], "search": "The learned potential PET-MAD relaxed 124 starts, and then 96 changes to the lowest. Some were set aside, as two spectators came within bonding distance (23 starts); one of the slab's atoms left its site (21 starts); it bonded to a spectator (10 starts); a spectator rose out of contact with the slab (4 starts). Another learned potential relaxed the lowest again. DFT relaxed 5 of the proposed structures.", "reaction": "CO(g) → CO*", "its_energy_eV": {"covered": {"r²SCAN+rVV10": -0.65, "RPBE": 0.18, "signs": "differ, but only by RPBE's"}, "clean": {"rev-vdW-DF2": -0.85, "r²SCAN+rVV10": -0.83, "optB88-vdW": -0.82, "RPBE": -0.4}}, "rise_from_the_clean_face_eV": {"rev-vdW-DF2": 0.37, "r²SCAN+rVV10": 0.17, "optB88-vdW": 0.34, "RPBE": 0.57, "range": "0.40 eV, 110% of their mean size (0.20 eV without RPBE)", "signs": "agree"}, "in_rev-vdW-DF2": {"bonded": "C to 1 W", "bonded_on_the_clean_face": "C to 1 W", "bonds_to_the_slab_Å": {"C1–W(s)": [2.02]}, "own_bonds_Å": {"C1–O2": 1.17}, "bader_charge_e": -0.45, "bader_charges_e": {"C1": 0.62, "O2": -1.06}, "work_function_eV": {"the_layer_alone": 6.15, "with_it": 6.05}, "wavenumbers_cm-1": "108 157 396 449 460 1893", "to_the_nearest_spectators_Å": ["O2–O(l) 2.82", "C1–C(l) 2.93", "C1–C(l) 2.95"], "structure_Å": "C1 0.00 0.00 0.32; O2 0.21 0.04 1.47; W(s) -0.59 0.04 -1.61; O(l) 3.03 0.01 1.66; C(l) -2.82 0.10 1.11; C(l) -1.40 -2.55 0.77"}, "doubts": ["Some of these results are doubtful; see the notes after them."], "notes_on_the_results": {"doubts": ["CO*, with the layer, moves an atom of the slab by about 1.68 Å, so it doesn't simply lie on the face as that was cut.", "In rev-vdW-DF2 1 of 5 starts of CO* didn't stay as they were. The lowest of those moved an atom of the surface by 2.6 Å, 0.79 eV below the given state, which may be short-lived.", "The layer itself may not last. In rev-vdW-DF2 a structure of it in which one of the slab's atoms left its site lay 1.03 eV lower, and was set aside."]}, "run_times": ["a search for a fragment's layers with the learned potential PET-MAD (140 atoms): 8,206 s on 16 vCPUs (AMD EPYC).", "anneals by molecular dynamics, and relaxations with a learned potential, and not DFT (108 atoms): 87 s on one shared H100.", "relaxations with a learned potential, and not DFT, 2 runs (108 to 110 atoms): 2 to 3 s each on one shared H100.", "rev-vdW-DF2 relaxation of a slab in our DFT code, 10 runs (108 to 110 atoms): 105 to 502 s each on 16 vCPUs (AMD EPYC, Intel Xeon).", "rev-vdW-DF2 single point on a slab in our DFT code, with a search for lower electronic states, 4 runs (108 to 110 atoms): 22 to 540 s each on 16 vCPUs (AMD EPYC, Intel Xeon).", "a search for a fragment's poses with the learned potential PET-MAD (86 atoms): 270 s on 16 vCPUs (AMD EPYC).", "a search for a fragment's poses among spectators with the learned potential PET-MAD (110 atoms): 974 s on 16 vCPUs (Intel Xeon).", "r²SCAN+rVV10 single point on a slab in our DFT code, with a search for lower electronic states, 2 runs (108 to 110 atoms): 177 to 286 s each on 16 vCPUs (AMD EPYC, Intel Xeon).", "optB88-vdW single point on a slab in our DFT code, with a search for lower electronic states, 2 runs (108 to 110 atoms): 64 to 114 s each on 16 vCPUs (AMD EPYC, Intel Xeon).", "RPBE single point on a slab in our DFT code, with a search for lower electronic states, 2 runs (108 to 110 atoms): 51 to 84 s each on 16 vCPUs (AMD EPYC, Intel Xeon).", "rev-vdW-DF2 force constants of an adsorbate by finite differences in our DFT code (110 atoms): 157 s on 16 vCPUs (AMD EPYC)."]}